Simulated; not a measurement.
{"formula": "Ti4Rh5In", "space_group": "P4/mmm", "property": "plasma frequency and Fermi velocity", "method": {"name": "r²SCAN", "program": "The DFT code and BoltzTraP2 26.3.1", "known_error": "In our tests on 28 metals, its plasma frequencies missed the measured ones by 13% in the median and were mostly too high, most of all in the magnets Fe and FeSn, at 1.7 and 2.6 times the measured."}, "notes": ["BoltzTraP2 interpolated the bands from 900 irreducible k-points. The sums over the Fermi surface are at 300 K, without spin–orbit coupling. The plasma frequency is Drude's, unscreened. All electrons are taken to have one mean free path λ, which isn't calculated. Correlations that make electrons heavier are left out."], "structure": {"cell": {"a": 2.995, "c": 16.876}, "sites": [["Ti", "2g", 0, 0, 0.0986], ["Ti", "2g", 0, 0, 0.2955], ["Rh", "1c", 0.5, 0.5, 0], ["Rh", "2h", 0.5, 0.5, 0.1977], ["Rh", "2h", 0.5, 0.5, 0.3843], ["In", "1b", 0, 0, 0.5]], "relaxed_in": "r²SCAN", "starting_structure": "a calculated one from the Alexandria database"}, "values": {"plasma_frequency_eV": 3.82, "rms_fermi_velocity_1e5_m_per_s": 2.89, "resistivity_times_mean_free_path_1e-16_ohm_m2": 11.2, "lowest_plasma_frequency_eV": 3.35, "highest_plasma_frequency_eV": 4.62, "resistivity_times_mean_free_path_along_best_axis_1e-16_ohm_m2": 9.0, "resistivity_times_mean_free_path_along_worst_axis_1e-16_ohm_m2": 12.7}, "ground_state": {"method": "r²SCAN", "program": "dft", "energy_above_hull_meV_per_atom": 29, "magnetic_order": "none"}, "notes_on_the_results": {"notes": ["The plasma frequency is 3.35 eV in the ab plane and 4.62 along c, with a root mean square of 3.82. On their own k-mesh, these sums have 1.01 states per eV and atom at the Fermi level.", "The resistivity times λ is 12.7 × 10⁻¹⁶ Ω m² in the ab plane and 9.00 along c, with a harmonic mean of 11.2."]}, "run_times": {"this_property": ["r²SCAN single point with band energies (10 atoms, 324 k-points, bands at 63 k-points): 19 s on 4 vCPUs (AMD EPYC).", "r²SCAN single point with band energies, 6 runs (10 atoms, 324 k-points): from 11 s (bands at 156 k-points) to 26 s (bands at 900 k-points) on 16 vCPUs, summing to 1.7 min.", "BoltzTraP2, band interpolation and Boltzmann transport, 4 runs (10 atoms): from 5 s (10 bands, 63 irreducible k-points) to 10 s (11 bands, 900 irreducible k-points) on 4 vCPUs (AMD EPYC), summing to 25 s.", "Together these used 31 vCPU-minutes."]}}